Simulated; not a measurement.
{"formula": "MgS", "space_group": "Pmmn", "property": "electric field gradients and quadrupole couplings", "method": {"name": "r²SCAN", "program": "dft", "known_error": "In our tests on 74 crystals, 83 quadrupole couplings of various elements lay typically 10% from the measured ones, and within 25% four times in five, though small ones can be far off."}, "notes": ["The gradients are for atoms at rest. Vzz is the tensor's principal value of largest size. A coupling is the size of eQVzz/h, for the isotope's tabulated quadrupole moment Q (Stone, IAEA, INDC(NDS)-0833, 2021). A site's number counts its element's sites in the structure's order.", "The remaining notes are on the crystal's structure and ground state.", "The gap in r²SCAN is typically 20 to 30% too narrow, by our tests."], "structure": {"origin_choice": 2, "cell": {"a": 4.044, "b": 12.424, "c": 5.827}, "sites": [["Mg", "2a", 0.25, 0.25, 0.0772], ["Mg", "4e", 0.25, 0.599, 0.4273], ["S", "2b", 0.25, 0.75, 0.1599], ["S", "4e", 0.25, 0.0948, 0.3333]], "relaxed_in": "r²SCAN", "starting_structure": "a calculated one from the Alexandria database"}, "values": {"sites": {"Mg1": {"Vzz_1e21_V_per_m2": 0.2, "asymmetry": 0.29, "Vzz_axis": "along b", "isotope": "25Mg", "quadrupole_coupling_size_MHz": 0.965, "highest_NQR_line_MHz": 0.285}, "Mg2": {"Vzz_1e21_V_per_m2": 1.08, "asymmetry": 0.47, "Vzz_axis": "at 82° to its shortest bond (to S)", "isotope": "25Mg", "quadrupole_coupling_size_MHz": 5.22, "highest_NQR_line_MHz": 1.51}, "S1": {"Vzz_1e21_V_per_m2": -0.28, "asymmetry": 0.17, "isotope": "33S", "quadrupole_coupling_size_MHz": 0.465, "highest_NQR_line_MHz": 0.234}, "S2": {"Vzz_1e21_V_per_m2": -1.61, "asymmetry": 0.73, "isotope": "33S", "quadrupole_coupling_size_MHz": 2.7, "highest_NQR_line_MHz": 1.46}}}, "ground_state": {"method": "r²SCAN", "program": "dft", "energy_above_hull_meV_per_atom": 103, "magnetic_order": "none"}, "notes_on_the_results": {"notes": ["The remaining notes are on the crystal's structure and ground state.", "The crystal lies 103 meV per atom above another structure of this formula, a measured one (COD 9008672) in space group Fm-3m."]}, "run_times": {"this_property": ["r²SCAN single point with electric field gradients (12 atoms, 140 k-points): 14 s on 4 vCPUs (Intel Xeon)."]}}